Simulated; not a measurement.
{"formula": "LaI2", "space_group": "I4/mmm", "property": "electric field gradients and quadrupole couplings", "method": {"name": "r²SCAN+rVV10", "program": "dft", "known_error": "In our tests on 74 crystals, 83 quadrupole couplings of various elements lay typically 10% from the measured ones, and within 25% four times in five, though small ones can be far off."}, "notes": ["The gradients are for atoms at rest. Vzz is the tensor's principal value of largest size. A coupling is the size of eQVzz/h, for the isotope's tabulated quadrupole moment Q (Stone, IAEA, INDC(NDS)-0833, 2021).", "Spin–orbit coupling is left out, which can move the gradients at and beside I. In our tests it moved some heavy elements' by next to nothing, and Bi's in Bi₂Se₃ by over half.", "The remaining notes are on the crystal's structure and ground state.", "A real form can lie above another if it is made at high pressure or temperature. DFT can also misrank two forms, as r²SCAN puts rutile above anatase, and hcp Co above bcc."], "caution": "Some of these results are doubtful; see the notes after them.", "values": {"sites": {"La": {"Vzz_1e21_V_per_m2": 5.69, "asymmetry": 0.0, "isotope": "139La", "quadrupole_coupling_size_MHz": 28.3, "highest_NQR_line_MHz": 6.07}, "I": {"Vzz_1e21_V_per_m2": -3.47, "asymmetry": 0.0, "Vzz_axis": "along c", "isotope": "127I", "quadrupole_coupling_size_MHz": 57.8, "highest_NQR_line_MHz": 17.3}}}, "structure": {"cell": {"a": 3.934, "c": 14.016}, "sites": [["La", "2a", 0, 0, 0], ["I", "4e", 0, 0, 0.3648]], "relaxed_in": "r²SCAN+rVV10", "starting_structure": "a measured one from the Crystallography Open Database"}, "ground_state": {"method": "r²SCAN+rVV10", "program": "dft", "energy_above_hull_meV_per_atom": 9, "magnetic_order": "none"}, "notes_on_the_results": {"notes": ["By Löwdin's projections, I's p orbital along the axis of Vzz holds 1.77 electrons, and the two across it 1.73 each on average. These counts move charge from anions to cations, so they compare only between sites with like neighbours, and to about 0.03 electron. In our tests an imbalance of under 0.2 electron followed the gradient poorly.", "At La, a coarser mesh of k-points may change the gradient by up to a quarter, or by 0.04 × 10²¹ V/m² where it is small.", "The remaining notes are on the crystal's structure and ground state.", "The crystal lies 9 meV per atom above another structure of this formula, one built by analogy with a form of LaBr₂, in space group P6_3/mmc."]}, "run_times": {"this_property": ["r²SCAN+rVV10 single point with electric field gradients (3 atoms, 9,600 k-points): 17 s on 16 vCPUs (AMD EPYC).", "r²SCAN+rVV10 single point with electric field gradients (3 atoms, 3,888 k-points): 24 s on 4 vCPUs (AMD EPYC).", "r²SCAN+rVV10 single point (3 atoms, 1,944 k-points): 20 s on 4 vCPUs (AMD EPYC).", "Together these used 7.5 vCPU-minutes."]}}